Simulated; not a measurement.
{"formula": "ScNi9Al2", "space_group": "P4/mmm", "property": "magnetocrystalline anisotropy and orbital moments", "method": {"name": "r²SCAN with spin–orbit coupling, in the projected form, by second variation, summed by tetrahedra, without the spins' canting", "program": "dft", "known_error": "On 20 ferromagnetic metals in our tests, given their measured structures and orders, it had the measured easy direction for 16 and the anisotropy constant within a factor of two for 10, but another order can reverse its sign. r²SCAN has no unique form for spins that can tilt. On 60 random magnets with small cells, in the DFT code but with smearing, older PAW data and coarser k-meshes, the spin–orbit part in its multicollinear form, which we trust less, differed from the projected form's by a median of 21%, and had the other sign for 6."}, "notes": ["The anisotropy is for 0 K, and includes the dipolar energy. We haven't tested the orbital moments against measurements.", "An element's sites are numbered as they come in the structure."], "caution": "The crystal's structure or ground state is in some doubt; see the notes after the results.", "structure": {"cell": {"a": 3.591, "c": 10.629}, "sites": [["Sc", "1a", 0, 0, 0], ["Ni", "1c", 0.5, 0.5, 0], ["Ni", "2e", 0, 0.5, 0.5], ["Ni", "2h", 0.5, 0.5, 0.3384], ["Ni", "4i", 0, 0.5, 0.1784], ["Al", "2g", 0, 0, 0.3388]], "relaxed_in": "r²SCAN", "starting_structure": "a calculated one from the Alexandria database"}, "values": {"anisotropy_constant_MJ_per_m3": -0.045, "anisotropy_energy_meV_per_magnetic_atom": -0.0043, "easy_plane_at_right_angles_to": "c", "direction_is_clear_of_the_k_point_error": true, "field_that_turns_it_out_of_the_plane_T": 0.55, "spin_magnetisation_T": 0.2, "orbital_moments_μB": {"spins along c": {"Ni1": 0.012, "Ni2": 0.022, "Ni3": 0.021, "Ni4": 0.021}, "spins along a": {"Ni1": 0.014, "Ni2": 0.017, "Ni3": 0.025, "Ni4": 0.019}}}, "ground_state": {"method": "r²SCAN", "program": "dft", "energy_above_hull_meV_per_atom": 12, "magnetic_order": "ferromagnetic"}, "notes_on_the_results": {"notes": ["Spin–orbit coupling is added to the collinear state by second variation. In r²SCAN the spin moments within atomic spheres are Sc −0.08, Ni1 0.23, Ni2 0.35, Ni3 0.40, Ni4 0.33, Al −0.03 μB.", "The spins lie in the plane at right angles to c. Along c they cost 0.0043 meV per magnetic atom more, so K = −0.045 MJ/m³, to within about 0.012 from the k-points and how they are summed.", "In meV per magnetic atom, the energy along a less that along c is made of −0.0026 from spin–orbit coupling in second variation with smearing, −0.0016 from removing the smearing and −0.0001 from the dipolar fields between the atoms (without a sample's shape). Half the change in each element's spin–orbit energy is Sc +0.0001, Ni −0.0027, Al +0.0000. That splits what two elements cause together equally between them, and would add up to the first part if second order were exact. The shares leave out what removing the smearing adds, so they are at best a rough guide to which element causes the anisotropy.", "Orbital moments are means over a site's atoms, projected on orthogonalised (Löwdin) atomic orbitals, in second variation, and positive where parallel to the atom's spin.", "As a magnet it has no easy axis, and so no magnetic hardness.", "The dipolar part is summed over the spin density of the run without spin–orbit coupling. It leaves out each atom's field on itself, taking an atom to be all the points that lie nearest to it.", "In its projected form, r²SCAN sees the spin density only along the direction that is being tested, so a tilt of the spins away from that direction has no exchange field. Symmetry lets the spins cant when they lie along some of these directions. The projected form leaves out the energy of that canting, which can exceed the whole anisotropy, and reverse its sign.", "The finest k-mesh has 2,304 points. The directions' energies are summed on it by tetrahedra, which have no smearing but converge more slowly with the k-mesh. The density, the spin and orbital moments and the elements' shares have a Gaussian smearing of 0.1 eV. The PAW data and the cutoff, of 528 eV, are the defaults of the DFT code.", "The remaining notes are on the crystal's structure and ground state.", "DFT often gives a metal weak moments that the real one lacks, so this one's may not be real."]}, "run_times": {"this_property": ["r²SCAN single point (12 atoms, 288 k-points, spin-polarised): 18 s on 4 vCPUs (Intel Xeon).", "NumPy and SciPy, dipolar sum over the spin density: 4 s on 4 vCPUs (Intel Xeon).", "r²SCAN single point with force-theorem magnetic anisotropy, continued from the converged state (12 atoms, 288 k-points, 2,304-point k-mesh for the non-self-consistent bands, spin-polarised): 2.6 min on 4 vCPUs (Intel Xeon).", "Together these used 12 vCPU-minutes."]}}